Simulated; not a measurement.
{"formula": "Ti3Cu2In2", "space_group": "Cmmm", "property": "orbital make-up of the electronic states", "method": {"name": "r²SCAN, with Löwdin's projections of the states", "program": "our DFT code", "known_error": "In our tests on 61 crystals, our DFT code and VASP agreed within 0.05 eV on a centre and 1 point on a share nine times in ten, but another choice of orbitals often changes a share by 10 to 60% of itself, and typically moves a centre by 0.1 eV, or by 0.3 for an early metal's d and 0.7 for a metal's p."}, "notes": ["Our DFT code projects the states on free atoms' orbitals, made orthogonal by Löwdin's method, and our own script averages over energy, so counts and shares are approximate.", "A shell's centre is the mean energy of the middle 80% of its filled states, over all its element's atoms, and its marks are the means around their 10% and 90% points. Its count includes its share of the bonds, so a formally empty shell has one too.", "Energies are from the Fermi level, and states are counted down to −12 eV, or −17 for Ti 3d, In 5s and In 5p. A shell may have gaps between its marks, so its centre is a mean and needn't be a level. Weight in a distant band can pull a mark far out, and the centre too.", "Densities of states are of both spins, and are converged to about 5%, except beside narrow peaks and in dips. Those at the Fermi level are averaged over about 0.1 eV, so beside a steep edge they take in its tail.", "The rest of the states lies in shells that aren't named, such as most elements' outer s, or in no orbital, as between the atoms. Most metals' empty p shells aren't projected on, so their neighbours' counts and shares take in part of that weight.", "These states are calculated without spin–orbit coupling, which would split In 5p.", "The remaining notes are on the crystal's structure and ground state.", "r²SCAN can give a metal moments that are too large, or that the real one lacks, and can choose the wrong order."], "values": {"filled_shells": {"Ti 3d": {"electrons_per_atom": 2.9, "centre_eV": -1.53, "lower_mark_eV": -4.2, "upper_mark_eV": -0.3}, "Cu 3d": {"electrons_per_atom": 9.7, "centre_eV": -3.29, "lower_mark_eV": -4.2, "upper_mark_eV": -2.3}, "In 5s": {"electrons_per_atom": 1.1, "centre_eV": -6.28, "lower_mark_eV": -8.8, "upper_mark_eV": -2.5}, "In 5p": {"electrons_per_atom": 2.6, "centre_eV": -3.04, "lower_mark_eV": -6.8, "upper_mark_eV": -0.8}}, "states_at_the_fermi_level_per_eV_per_atom": 0.45, "mean_states_per_eV_per_atom_in_ranges_from_the_fermi_level": {"−1.5 to 0 eV": 0.72, "−0.3 to 0 eV": 0.71, "0 to 0.3 eV": 0.4, "0 to 1.5 eV": 0.87}, "shares_at_the_fermi_level_percent": {"Ti 3d": 71, "In 5p": 9, "Cu 3d": 5, "In 5s": 1, "the rest": 13}, "states_at_the_fermi_level_per_eV_per_atom_of_its_element": {"Ti 3d": 0.74, "Cu 3d": 0.086, "In 5s": 0.016, "In 5p": 0.14}}, "structure": {"cell": {"a": 4.241, "b": 18.98, "c": 2.915}, "sites": [["Ti", "2a", 0, 0, 0], ["Ti", "4i", 0, 0.1637, 0], ["Cu", "4j", 0, 0.2812, 0.5], ["In", "4j", 0, 0.4192, 0.5]], "relaxed_in": "r²SCAN", "starting_structure": "a calculated one from the Alexandria database"}, "ground_state": {"method": "r²SCAN", "program": "our DFT code", "energy_above_hull_meV_per_atom": 52, "magnetic_order": "antiferromagnetic"}, "notes_on_the_results": {"notes": ["Within 1.5 eV of the Fermi level the density of states, per eV and atom and averaged over about 0.1 eV, is highest (1.48) at the upper end of that range. Within 1.5 eV of the Fermi level it is lowest (0.38) at +0.10 eV."]}, "run_times": {"this_property": ["Our DFT code, r²SCAN single point with density of states (14 atoms, 240 k-points, 1,232-point k-mesh for the density of states, spin-polarised): 76 s on 16 vCPUs (AMD EPYC)."]}}